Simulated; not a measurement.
{"series": "addition to dangling bonds, as the reaction changes (crystal: 4H-SiC; face: (0001) with bilayer steps; cover of the other sites: H; at an atom of a step's edge and a top atom bonded to it (bare C and bare Si))", "what_changes": "the reaction", "about": "These values are gathered from the members' own records, and the series may have further members that aren't given here. A pair of members is compared in the methods that have both. The methods disagree on it if two put it in opposite orders, each by more than any stated margin, and it's otherwise too close to tell if one is within that margin. Signs are counted likewise. A percentage is null where the mean size is within the margin. Agreement between methods doesn't show that they're right.", "quantities": [{"quantity": "the barrier from the lowest earlier minimum on the surface to the saddle, in eV", "methods_and_checks": ["Plane-wave PAW DFT on slabs in the DFT code, with no zero-point terms. A learned potential proposed the structures, r²SCAN+rVV10 converged them, and any other method is a single point on those. This sort of step missed our check against measurements. Against the measured activation energy of acetylene's sticking on Si(001), with zero-point terms added and the lowest of our mechanisms, r²SCAN+rVV10 was 0.50 eV too low (311% of its size). On the same structures the error was 0.48 eV (302%) in HSE06-D3(BJ), 0.41 eV (255%) in rev-vdW-DF2, 0.01 eV (6%) in RPBE. An apparent activation energy of sticking is only a rough measure of the saddle's energy from the gas. RPBE has no dispersion term, so can put a state that dispersion binds, as it does a large adsorbed molecule, far too high. The methods' agreement is therefore also counted without it."], "members": [{"member": "C₂H₂(g) → C₂H₂*", "r²SCAN+rVV10": 0.05, "HSE06-D3(BJ)": 0.1, "rev-vdW-DF2": 0.05, "RPBE": 0.07, "ωB97M-V": 0.18}, {"member": "C₂H₄(g) → C₂H₄*", "note": "A path with no barrier was found."}, {"member": "N₂(g) → N₂*", "r²SCAN+rVV10": 1.18, "HSE06-D3(BJ)": 1.28, "rev-vdW-DF2": 1.06, "RPBE": 1.24, "ωB97M-V": 1.55}, {"member": "SiCl₂(g) → SiCl₂*", "note": "A path with no barrier was found."}, {"member": "SiHCl(g) → SiHCl*", "note": "A path with no barrier was found."}, {"member": "SiH₂(g) → SiH₂*", "note": "A path with no barrier was found."}], "agreement": {"margin": 0.03, "all methods but RPBE": {"on_each_member's_sign": {"agree": 2, "disagree": 0}, "on_each_pair's_order": {"agree": 1, "disagree": 0}}, "all methods": {"on_each_member's_sign": {"agree": 2, "disagree": 0}, "on_each_pair's_order": {"agree": 1, "disagree": 0}}, "HSE06-D3(BJ) against r²SCAN+rVV10": {"on_each_member's_sign": {"agree": 2, "disagree": 0}, "on_each_pair's_order": {"agree": 1, "disagree": 0}, "mean_difference": 0.075, "mean_absolute_difference_as_percent_of_the_mean_size": 12.2, "mean_absolute_difference_in_changes_between_members_as_percent_of_their_mean_size": 4.4}, "rev-vdW-DF2 against r²SCAN+rVV10": {"on_each_member's_sign": {"agree": 2, "disagree": 0}, "on_each_pair's_order": {"agree": 1, "disagree": 0}, "mean_difference": -0.06, "mean_absolute_difference_as_percent_of_the_mean_size": 9.8, "mean_absolute_difference_in_changes_between_members_as_percent_of_their_mean_size": 10.6}, "ωB97M-V against r²SCAN+rVV10": {"on_each_member's_sign": {"agree": 2, "disagree": 0}, "on_each_pair's_order": {"agree": 1, "disagree": 0}, "mean_difference": 0.25, "mean_absolute_difference_as_percent_of_the_mean_size": 40.7, "mean_absolute_difference_in_changes_between_members_as_percent_of_their_mean_size": 21.2}, "RPBE against r²SCAN+rVV10": {"on_each_member's_sign": {"agree": 2, "disagree": 0}, "on_each_pair's_order": {"agree": 1, "disagree": 0}, "mean_difference": 0.04, "mean_absolute_difference_as_percent_of_the_mean_size": 6.5, "mean_absolute_difference_in_changes_between_members_as_percent_of_their_mean_size": 3.5}}}, {"quantity": "the largest rise on the whole way from the reactants to the products, any desorption included, in eV", "methods_and_checks": ["Plane-wave PAW DFT on slabs in the DFT code, with no zero-point terms. A learned potential proposed the structures, r²SCAN+rVV10 converged them, and any other method is a single point on those. This sort of step missed our check against measurements. Against the measured activation energy of acetylene's sticking on Si(001), with zero-point terms added and the lowest of our mechanisms, r²SCAN+rVV10 was 0.50 eV too low (311% of its size). On the same structures the error was 0.48 eV (302%) in HSE06-D3(BJ), 0.41 eV (255%) in rev-vdW-DF2, 0.01 eV (6%) in RPBE. An apparent activation energy of sticking is only a rough measure of the saddle's energy from the gas. RPBE has no dispersion term, so can put a state that dispersion binds, as it does a large adsorbed molecule, far too high. The methods' agreement is therefore also counted without it."], "members": [{"member": "C₂H₂(g) → C₂H₂*", "r²SCAN+rVV10": 0.05, "HSE06-D3(BJ)": 0.1, "rev-vdW-DF2": 0.05, "RPBE": 0.07, "ωB97M-V": 0.18}, {"member": "C₂H₄(g) → C₂H₄*", "note": "No saddle was found.", "r²SCAN+rVV10": 0.0}, {"member": "N₂(g) → N₂*", "r²SCAN+rVV10": 1.18, "HSE06-D3(BJ)": 1.28, "rev-vdW-DF2": 1.06, "RPBE": 1.36, "ωB97M-V": 1.55}, {"member": "SiCl₂(g) → SiCl₂*", "note": "No saddle was found.", "r²SCAN+rVV10": 0.0}, {"member": "SiHCl(g) → SiHCl*", "note": "No saddle was found.", "r²SCAN+rVV10": 0.0}, {"member": "SiH₂(g) → SiH₂*", "note": "No saddle was found. Its own record lists a doubt.", "r²SCAN+rVV10": 0.0}], "agreement": {"margin": 0.03, "all methods but RPBE": {"on_each_member's_sign": {"agree": 2, "disagree": 0}, "on_each_pair's_order": {"agree": 1, "disagree": 0}}, "all methods": {"on_each_member's_sign": {"agree": 2, "disagree": 0}, "on_each_pair's_order": {"agree": 1, "disagree": 0}}, "HSE06-D3(BJ) against r²SCAN+rVV10": {"on_each_member's_sign": {"agree": 2, "disagree": 0}, "on_each_pair's_order": {"agree": 1, "disagree": 0}, "mean_difference": 0.075, "mean_absolute_difference_as_percent_of_the_mean_size": 12.2, "mean_absolute_difference_in_changes_between_members_as_percent_of_their_mean_size": 4.4}, "rev-vdW-DF2 against r²SCAN+rVV10": {"on_each_member's_sign": {"agree": 2, "disagree": 0}, "on_each_pair's_order": {"agree": 1, "disagree": 0}, "mean_difference": -0.06, "mean_absolute_difference_as_percent_of_the_mean_size": 9.8, "mean_absolute_difference_in_changes_between_members_as_percent_of_their_mean_size": 10.6}, "ωB97M-V against r²SCAN+rVV10": {"on_each_member's_sign": {"agree": 2, "disagree": 0}, "on_each_pair's_order": {"agree": 1, "disagree": 0}, "mean_difference": 0.25, "mean_absolute_difference_as_percent_of_the_mean_size": 40.7, "mean_absolute_difference_in_changes_between_members_as_percent_of_their_mean_size": 21.2}, "RPBE against r²SCAN+rVV10": {"on_each_member's_sign": {"agree": 2, "disagree": 0}, "on_each_pair's_order": {"agree": 1, "disagree": 0}, "mean_difference": 0.1, "mean_absolute_difference_as_percent_of_the_mean_size": 16.3, "mean_absolute_difference_in_changes_between_members_as_percent_of_their_mean_size": 14.2}}}, {"quantity": "the saddle's energy from the gas, in eV", "methods_and_checks": ["Plane-wave PAW DFT on slabs in the DFT code, with no zero-point terms. A learned potential proposed the structures, r²SCAN+rVV10 converged them, and any other method is a single point on those. This sort of step missed our check against measurements. Against the measured activation energy of acetylene's sticking on Si(001), with zero-point terms added and the lowest of our mechanisms, r²SCAN+rVV10 was 0.50 eV too low (311% of its size). On the same structures the error was 0.48 eV (302%) in HSE06-D3(BJ), 0.41 eV (255%) in rev-vdW-DF2, 0.01 eV (6%) in RPBE. An apparent activation energy of sticking is only a rough measure of the saddle's energy from the gas. RPBE has no dispersion term, so can put a state that dispersion binds, as it does a large adsorbed molecule, far too high. The methods' agreement is therefore also counted without it."], "members": [{"member": "C₂H₂(g) → C₂H₂*", "r²SCAN+rVV10": -0.59, "HSE06-D3(BJ)": -0.62, "rev-vdW-DF2": -0.49, "RPBE": 0.03, "ωB97M-V": -0.5}, {"member": "C₂H₄(g) → C₂H₄*", "note": "A path with no barrier was found."}, {"member": "N₂(g) → N₂*", "r²SCAN+rVV10": 0.92, "HSE06-D3(BJ)": 1.02, "rev-vdW-DF2": 0.87, "RPBE": 1.36, "ωB97M-V": 1.3}, {"member": "SiCl₂(g) → SiCl₂*", "note": "A path with no barrier was found."}, {"member": "SiHCl(g) → SiHCl*", "note": "A path with no barrier was found."}, {"member": "SiH₂(g) → SiH₂*", "note": "A path with no barrier was found."}], "agreement": {"margin": 0.03, "all methods but RPBE": {"on_each_member's_sign": {"agree": 2, "disagree": 0}, "on_each_pair's_order": {"agree": 1, "disagree": 0}}, "all methods": {"on_each_member's_sign": {"agree": 1, "disagree": 0, "too_close_to_tell": 1}, "on_each_pair's_order": {"agree": 1, "disagree": 0}}, "HSE06-D3(BJ) against r²SCAN+rVV10": {"on_each_member's_sign": {"agree": 2, "disagree": 0}, "on_each_pair's_order": {"agree": 1, "disagree": 0}, "mean_difference": 0.035, "mean_absolute_difference_as_percent_of_the_mean_size": 8.6, "mean_absolute_difference_in_changes_between_members_as_percent_of_their_mean_size": 8.6}, "rev-vdW-DF2 against r²SCAN+rVV10": {"on_each_member's_sign": {"agree": 2, "disagree": 0}, "on_each_pair's_order": {"agree": 1, "disagree": 0}, "mean_difference": 0.025, "mean_absolute_difference_as_percent_of_the_mean_size": 9.9, "mean_absolute_difference_in_changes_between_members_as_percent_of_their_mean_size": 9.9}, "ωB97M-V against r²SCAN+rVV10": {"on_each_member's_sign": {"agree": 2, "disagree": 0}, "on_each_pair's_order": {"agree": 1, "disagree": 0}, "mean_difference": 0.235, "mean_absolute_difference_as_percent_of_the_mean_size": 31.1, "mean_absolute_difference_in_changes_between_members_as_percent_of_their_mean_size": 19.2}, "RPBE against r²SCAN+rVV10": {"on_each_member's_sign": {"agree": 1, "disagree": 0, "too_close_to_tell": 1}, "on_each_pair's_order": {"agree": 1, "disagree": 0}, "mean_difference": 0.53, "mean_absolute_difference_as_percent_of_the_mean_size": 70.2, "mean_absolute_difference_in_changes_between_members_as_percent_of_their_mean_size": 11.9}}}, {"quantity": "the adsorption energy, in eV", "methods_and_checks": ["Plane-wave PAW DFT on slabs in the DFT code, with no zero-point terms. A learned potential proposed the structures, r²SCAN+rVV10 converged them, and any other method is a single point on those. This sort of step missed our check against measurements. Against the measured activation energy of acetylene's sticking on Si(001), with zero-point terms added and the lowest of our mechanisms, r²SCAN+rVV10 was 0.50 eV too low (311% of its size). On the same structures the error was 0.48 eV (302%) in HSE06-D3(BJ), 0.41 eV (255%) in rev-vdW-DF2, 0.01 eV (6%) in RPBE. An apparent activation energy of sticking is only a rough measure of the saddle's energy from the gas. RPBE has no dispersion term, so can put a state that dispersion binds, as it does a large adsorbed molecule, far too high. The methods' agreement is therefore also counted without it."], "members": [{"member": "C₂H₂(g) → C₂H₂*", "r²SCAN+rVV10": -0.64, "HSE06-D3(BJ)": -0.71, "rev-vdW-DF2": -0.54, "RPBE": -0.04, "ωB97M-V": -0.68}, {"member": "C₂H₄(g) → C₂H₄*", "r²SCAN+rVV10": -0.67, "HSE06-D3(BJ)": -0.74, "rev-vdW-DF2": -0.57, "RPBE": 0.01, "ωB97M-V": -0.7}, {"member": "N₂(g) → N₂*", "r²SCAN+rVV10": -0.25, "HSE06-D3(BJ)": -0.26, "rev-vdW-DF2": -0.19, "RPBE": 0.12, "ωB97M-V": -0.26}], "agreement": {"margin": 0.03, "all methods but RPBE": {"on_each_member's_sign": {"agree": 3, "disagree": 0}, "on_each_pair's_order": {"agree": 2, "disagree": 0, "too_close_to_tell": 1}}, "all methods": {"on_each_member's_sign": {"agree": 1, "disagree": 1, "too_close_to_tell": 1}, "on_each_pair's_order": {"agree": 2, "disagree": 0, "too_close_to_tell": 1}}, "HSE06-D3(BJ) against r²SCAN+rVV10": {"on_each_member's_sign": {"agree": 3, "disagree": 0}, "on_each_pair's_order": {"agree": 2, "disagree": 0, "too_close_to_tell": 1}, "mean_difference": -0.05, "mean_absolute_difference_as_percent_of_the_mean_size": 9.6, "mean_absolute_difference_in_changes_between_members_as_percent_of_their_mean_size": 14.3}, "rev-vdW-DF2 against r²SCAN+rVV10": {"on_each_member's_sign": {"agree": 3, "disagree": 0}, "on_each_pair's_order": {"agree": 2, "disagree": 0, "too_close_to_tell": 1}, "mean_difference": 0.0867, "mean_absolute_difference_as_percent_of_the_mean_size": 16.7, "mean_absolute_difference_in_changes_between_members_as_percent_of_their_mean_size": 9.5}, "ωB97M-V against r²SCAN+rVV10": {"on_each_member's_sign": {"agree": 3, "disagree": 0}, "on_each_pair's_order": {"agree": 2, "disagree": 0, "too_close_to_tell": 1}, "mean_difference": -0.0267, "mean_absolute_difference_as_percent_of_the_mean_size": 5.1, "mean_absolute_difference_in_changes_between_members_as_percent_of_their_mean_size": 7.1}, "RPBE against r²SCAN+rVV10": {"on_each_member's_sign": {"agree": 1, "disagree": 1, "too_close_to_tell": 1}, "on_each_pair's_order": {"agree": 2, "disagree": 0, "too_close_to_tell": 1}, "mean_difference": 0.55, "mean_absolute_difference_as_percent_of_the_mean_size": 105.8, "mean_absolute_difference_in_changes_between_members_as_percent_of_their_mean_size": 73.8}}}, {"quantity": "the reaction energy, in eV", "methods_and_checks": ["Plane-wave PAW DFT on slabs in the DFT code, with no zero-point terms. A learned potential proposed the structures, r²SCAN+rVV10 converged them, and any other method is a single point on those. This sort of step missed our check against measurements. Against the measured activation energy of acetylene's sticking on Si(001), with zero-point terms added and the lowest of our mechanisms, r²SCAN+rVV10 was 0.50 eV too low (311% of its size). On the same structures the error was 0.48 eV (302%) in HSE06-D3(BJ), 0.41 eV (255%) in rev-vdW-DF2, 0.01 eV (6%) in RPBE. An apparent activation energy of sticking is only a rough measure of the saddle's energy from the gas. RPBE has no dispersion term, so can put a state that dispersion binds, as it does a large adsorbed molecule, far too high. The methods' agreement is therefore also counted without it."], "members": [{"member": "C₂H₂(g) → C₂H₂*", "r²SCAN+rVV10": -3.0, "HSE06-D3(BJ)": -3.19, "rev-vdW-DF2": -2.86, "RPBE": -2.27, "ωB97M-V": -2.97}, {"member": "C₂H₄(g) → C₂H₄*", "r²SCAN+rVV10": -2.53, "HSE06-D3(BJ)": -2.73, "rev-vdW-DF2": -2.38, "RPBE": -1.66, "ωB97M-V": -2.62}, {"member": "N₂(g) → N₂*", "r²SCAN+rVV10": 0.84, "HSE06-D3(BJ)": 0.83, "rev-vdW-DF2": 0.76, "RPBE": 1.31, "ωB97M-V": 1.09}, {"member": "SiCl₂(g) → SiCl₂*", "r²SCAN+rVV10": -2.33, "HSE06-D3(BJ)": -2.52, "rev-vdW-DF2": -1.99, "RPBE": -1.25, "ωB97M-V": -2.11}, {"member": "SiHCl(g) → SiHCl*", "r²SCAN+rVV10": -3.16, "HSE06-D3(BJ)": -3.3, "rev-vdW-DF2": -2.8, "RPBE": -2.2, "ωB97M-V": -2.9}, {"member": "SiH₂(g) → SiH₂*", "note": "Its own record lists a doubt.", "r²SCAN+rVV10": -3.57, "HSE06-D3(BJ)": -3.68, "rev-vdW-DF2": -3.27, "RPBE": -2.77, "ωB97M-V": -3.32}], "agreement": {"margin": 0.03, "all methods but RPBE": {"on_each_member's_sign": {"agree": 6, "disagree": 0}, "on_each_pair's_order": {"agree": 14, "disagree": 1}}, "all methods": {"on_each_member's_sign": {"agree": 6, "disagree": 0}, "on_each_pair's_order": {"agree": 14, "disagree": 1}}, "HSE06-D3(BJ) against r²SCAN+rVV10": {"on_each_member's_sign": {"agree": 6, "disagree": 0}, "on_each_pair's_order": {"agree": 15, "disagree": 0}, "mean_difference": -0.14, "mean_absolute_difference_as_percent_of_the_mean_size": 5.4, "mean_absolute_difference_in_changes_between_members_as_percent_of_their_mean_size": 5.0}, "rev-vdW-DF2 against r²SCAN+rVV10": {"on_each_member's_sign": {"agree": 6, "disagree": 0}, "on_each_pair's_order": {"agree": 14, "disagree": 1}, "mean_difference": 0.202, "mean_absolute_difference_as_percent_of_the_mean_size": 8.9, "mean_absolute_difference_in_changes_between_members_as_percent_of_their_mean_size": 11.8}, "ωB97M-V against r²SCAN+rVV10": {"on_each_member's_sign": {"agree": 6, "disagree": 0}, "on_each_pair's_order": {"agree": 14, "disagree": 1}, "mean_difference": 0.153, "mean_absolute_difference_as_percent_of_the_mean_size": 7.1, "mean_absolute_difference_in_changes_between_members_as_percent_of_their_mean_size": 9.8}, "RPBE against r²SCAN+rVV10": {"on_each_member's_sign": {"agree": 6, "disagree": 0}, "on_each_pair's_order": {"agree": 14, "disagree": 1}, "mean_difference": 0.818, "mean_absolute_difference_as_percent_of_the_mean_size": 31.8, "mean_absolute_difference_in_changes_between_members_as_percent_of_their_mean_size": 15.2}}}]}